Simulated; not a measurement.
{"formula": "Cu3PSe2S2", "space_group": "Pmn2_1", "property": "band gap under pressure", "method": {"name": "r²SCAN, from cells of slightly less and more volume with the shape and atoms relaxed, at 0 K", "program": "dft", "known_error": "In our tests of r²SCAN on nine mostly stiff crystals without moments, the gap's dE/d ln V was on average 1.0 eV from the measured one and its dE/dP 7 meV per GPa, though a soft crystal's error per GPa can be many times that."}, "notes": ["The remaining notes are on the crystal's structure and ground state.", "r²SCAN puts Cu's and Ag's filled d levels too high, so such a compound's gap is typically 0.6 to 1.1 eV too narrow, and can close."], "structure": {"cell": {"a": 7.371, "b": 6.509, "c": 6.238}, "sites": [["Cu", "2a", 0, 0.1721, 0], ["Cu", "4b", 0.2476, 0.3406, 0.4621], ["P", "2a", 0, 0.8188, 0.492], ["Se", "2a", 0, 0.1435, 0.6127], ["Se", "2a", 0, 0.8241, 0.1311], ["S", "4b", 0.2348, 0.6623, 0.6016]], "relaxed_in": "r²SCAN", "starting_structure": "a calculated one from the Materials Project"}, "values": {"gap_slope_with_pressure_meV_per_GPa": 50.0, "gap_slope_with_log_volume_eV": -3.93, "least_direct_gap_slope_with_log_volume_eV": -3.93, "hydrostatic_bulk_modulus_GPa": 78.6}, "ground_state": {"method": "r²SCAN", "program": "dft", "energy_above_hull_meV_per_atom": 18, "band_gap_eV": 0.81, "magnetic_order": "none"}, "notes_on_the_results": {"notes": ["With 2% less and more volume (steps of 0.02 in ln V), and the shape and atoms relaxed, the pressure changes by +1.65 and −1.49 GPa, which is a bulk modulus of 78.6 GPa. Each 1% of volume changes a by 0.40%, b by 0.32% and c by 0.28%.", "The r²SCAN gap changes by +81 meV when squeezed and by −76 meV when stretched, so dE/d ln V is −3.93 eV and dE/dP is 50.0 meV per GPa.", "The gap stays direct, so the least direct gap has nearly the same slope."]}, "run_times": {"this_property": ["r²SCAN relaxation in a fixed cell, 6 runs (16 atoms, 128 k-points): from 21 s (2 steps) to 47 s (5 steps) on 16 vCPUs (AMD EPYC), summing to 3.4 min.", "r²SCAN single point with band energies, 3 runs (16 atoms, 96 k-points, bands at 47 k-points): 16 to 26 s each on 16 vCPUs (AMD EPYC), summing to 60 s.", "Together these used 71 vCPU-minutes."]}}